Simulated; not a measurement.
{"title": "On δ-ZnCl₂(100), one Zn atom takes 2 OCH₃ in exchange for the surface's halide", "sort": "ligand exchange", "process": "A model of a step in thermal atomic layer etching. Materials and reagents are varied systematically, so this pair needn't be a known or workable etch.", "surface": "δ-ZnCl₂(100). The reacting atom is one of the top Zn atoms, chosen for its low coordination. It starts with 4 Cl as neighbours, of which no Cl is terminal.", "notation": "Each energy is that of its equation's right side less the left, so it's negative where energy is released. What isn't in square brackets is a gas.", "series": [{"series": "On chlorides, heavier halides and chlorinated surfaces, a metal atom takes 2 OCH₃ in exchange for the surface's halide", "what_changes": "the surface", "here": "δ-ZnCl₂(100)"}, {"series": "On δ-ZnCl₂(100), one Zn atom takes 2 of an anionic ligand in exchange for the surface's halide", "what_changes": "the ligand", "here": "OCH₃"}, {"series": "On δ-ZnCl₂(100), one Zn atom takes one OCH₃ after another", "what_changes": "their number", "here": 2}, {"series": "On chlorides, heavier halides and chlorinated surfaces, a metal atom takes as many OCH₃ as its valence", "what_changes": "the surface", "here": "δ-ZnCl₂(100)"}], "method": {"slab": "The slab was cut from the crystal, at r²SCAN+rVV10's lattice, as a stoichiometric and nonpolar one whose ending the learned potential PET-MAD chose. Both its sides were relaxed in r²SCAN+rVV10 before its lowest atoms were held. For this record DFT relaxed all but the 25 held atoms of the slab's 72 (Zn₂₄Cl₄₈), in a periodic cell of 14.26 by 14.26 Å at 64° (1.82 nm²) that is 30 Å high.", "dft": "Plane-wave PAW DFT in our DFT code, with a cutoff of 570 eV (around which the plane waves fade out), the Γ point alone, Gaussian smearing of 0.02 eV and a dipole correction. Each gas is one molecule in a box, at the same cutoff. Structures were converged on r²SCAN+rVV10's own forces, to 0.03 eV/Å unless a doubt says otherwise, by our optimiser, in which a learned potential only chooses the next point. Each energy is then a single point with a search for lower electronic states, magnetic ones included. The values in HSE06-D3(BJ), rev-vdW-DF2, RPBE and ωB97M-V are such single points on r²SCAN+rVV10's structures, and not those methods' own minima or saddles. RPBE has no dispersion term, so can put a state that dispersion binds, as it does a large adsorbed molecule, far too high.", "search": "Each changed surface was searched with the potential PET-MAD-S 1.6, learned from r²SCAN without spin, with D3(BJ) added, in 144 to 960 relaxations from random starts, short hot dynamics, ligands placed anew and hops of anions. Only forms in which every ligand is whole and bonded to the reacting atom, and no other metal atom has moved by over 1.6 Å, were counted. Those counts include a deeper search, from new starts and with more moves of anions, for the surface with 2 OCH₃ on its Zn atom and 2 Cl fewer and the surface without its Zn atom and 2 Cl. The vacancy was also searched without the limit on moves. Molecules' shapes and spins were searched with the learned potential OrbMol-v2. DFT relaxed the lowest one or few of each, and its own lowest is given. A lower form may exist.", "crystal": "The bulk crystal is ZnCl₂ in the space group Pna2_1, relaxed in r²SCAN+rVV10, with a 4×3×4 mesh of k-points."}, "known_errors": ["This sort missed our check against the temperatures at which chlorosilanes and TiCl₄ begin to etch fluoride powders, which tests only an order. Over 17 cases, the energy of an atom's whole removal from one flat face in r²SCAN+rVV10 put 28 of 38 like pairs (74%) in the measured order, where the mark was 75% and chance gives 50%. Those cases rest on seven slabs, and no other ligand or sort of surface was tested.", "A search with twice the effort and another seed led DFT to a form of one of the changed surfaces over 0.1 eV lower in 11 of 46 repeated cases (by up to 1.33 eV). Those repeats were made without any deeper search. On halides, slabs with 1.5 to 2.1 times the atoms changed 12 cases' energies by 0.076 eV on average (2.1% of their mean size), and by at most 0.22. VASP, on the same structures and where it found the same total moments, changed 26 cases' energies by 0.035 eV on average (1.3% of their mean size), and by at most 0.18. A finer k-mesh changed 24 cases' energies by 0.007 eV on average (0.2% of their mean size), and by at most 0.08.", "With two or more ligands on the atom, one search alone can miss a far lower form. ", "Molecules and crystals passed our check of the changes between like cases, against measured or tabulated enthalpies, which include the vibrations that these energies lack. r²SCAN+rVV10's mean errors, with their shares of the enthalpies' mean size, were 0.17 eV (5%) for 19 sublimations of halides, 0.10 eV (9%) for 13 gaseous dimers and adducts, 0.31 eV (33%) for 9 gas reactions that each exchange two to four F for Cl (half of it from InF₃ alone) and 0.33 eV (35%) for 4 reactions that form gaseous acetylacetonates. In the first two groups its values mostly lie above the enthalpies. On r²SCAN+rVV10's structures the four shares were 4, 8, 50 and 52% in HSE06-D3(BJ); 11, 10, 39 and 46% in rev-vdW-DF2; 43, 42, 41 and 53% in RPBE; 4, 5, 35 and 24% in ωB97M-V.", "Energies are electronic ones, extrapolated to no smearing, with no zero-point, thermal or entropy terms and no spin–orbit coupling. They hold for this slab and coverage, and the slab's size wasn't varied for this case.", "These are differences between minima. No barrier was calculated, nor any decomposition of the ligands, and each gas is the one written molecule, though some would condense or form larger ones."], "values": [{"quantity": "energy to take up the last ligand from its acid", "definition": "[the surface with 1 OCH₃ on its Zn atom and 1 Cl fewer] + CH₃OH → [the surface with 2 OCH₃ on its Zn atom and 2 Cl fewer] + HCl", "eV": {"r²SCAN+rVV10": 0.6, "HSE06-D3(BJ)": 0.67, "rev-vdW-DF2": 0.54, "RPBE": 0.7, "ωB97M-V": 0.56}, "agreement": "The 4 methods with dispersion agree on the sign, and span 0.13 eV, or 22% of r²SCAN+rVV10's value. RPBE, without dispersion, has the same sign as r²SCAN+rVV10."}, {"quantity": "energy for the atom to leave with its ligands", "definition": "[the surface with 2 OCH₃ on its Zn atom and 2 Cl fewer] → [the surface without its Zn atom and 2 Cl] + Zn(OCH₃)₂", "eV": {"r²SCAN+rVV10": 3.51, "HSE06-D3(BJ)": 3.49, "rev-vdW-DF2": 3.03, "RPBE": 1.77, "ωB97M-V": 3.56}, "agreement": "The 4 methods with dispersion agree on the sign, and span 0.53 eV, or 15% of r²SCAN+rVV10's value. RPBE, without dispersion, has the same sign as r²SCAN+rVV10."}, {"quantity": "energy for the atom to leave as its plain halide", "definition": "[the starting surface] → [the surface without its Zn atom and 2 Cl] + ZnCl₂", "eV": {"r²SCAN+rVV10": 2.59, "HSE06-D3(BJ)": 2.62, "rev-vdW-DF2": 2.22, "RPBE": 1.17, "ωB97M-V": 2.52}, "agreement": "The 4 methods with dispersion agree on the sign, and span 0.40 eV, or 15% of r²SCAN+rVV10's value. RPBE, without dispersion, has the same sign as r²SCAN+rVV10."}, {"quantity": "energy of the whole removal from this site", "definition": "[the starting surface] + 2 CH₃OH → [the surface without its Zn atom and 2 Cl] + Zn(OCH₃)₂ + 2 HCl", "eV": {"r²SCAN+rVV10": 4.67, "HSE06-D3(BJ)": 4.84, "rev-vdW-DF2": 4.15, "RPBE": 3.22, "ωB97M-V": 4.7}, "agreement": "The 4 methods with dispersion agree on the sign, and span 0.69 eV, or 15% of r²SCAN+rVV10's value. RPBE, without dispersion, has the same sign as r²SCAN+rVV10."}, {"quantity": "energy of the vacancy's healing", "definition": "[the surface without its Zn atom and 2 Cl] → [the surface without its Zn atom and 2 Cl, with its other metal atoms free to change sites]", "eV": {"r²SCAN+rVV10": -0.78, "HSE06-D3(BJ)": -0.8, "rev-vdW-DF2": -0.72, "RPBE": -0.49, "ωB97M-V": -0.75}, "agreement": "The 4 methods with dispersion agree on the sign, and span 0.08 eV, or 10% of r²SCAN+rVV10's value. RPBE, without dispersion, has the same sign as r²SCAN+rVV10."}, {"quantity": "energy of the whole removal from the bulk crystal", "definition": "[one Zn atom's share of the bulk crystal] + 2 CH₃OH → Zn(OCH₃)₂ + 2 HCl", "eV": {"r²SCAN+rVV10": 3.7, "HSE06-D3(BJ)": 3.84, "rev-vdW-DF2": 3.23, "RPBE": 2.49, "ωB97M-V": 3.74}, "agreement": "The 4 methods with dispersion agree on the sign, and span 0.61 eV, or 16% of r²SCAN+rVV10's value. RPBE, without dispersion, has the same sign as r²SCAN+rVV10."}], "notes": ["The energies of leaving and removal are to the vacancy at the atom's own site. Adding the energy of healing gives them once its neighbours have moved."], "states": {"about": "All of these are r²SCAN+rVV10's, unless a key names another method. An atom's number is its place in the cell, and a bonded neighbour is any atom within about 1.3 times the sum of the covalent radii. A slab's gap and edges are those of the whole thin slab at its k-points, surface states and underside included, so they aren't the material's own. Where a molecule has no bound empty level, its LUMO is a state of its box. The dipole is the whole cell's, and is positive where its positive end is on top. Numbers differ from state to state. Positions are those of the reacting atom, its ligands and their bonded neighbours, or of the atoms around a vacancy, with the vacuum along +z.", "each": [{"state": "the starting surface", "formula": "Zn₂₄Cl₄₈", "bonded_neighbours_Å": {"Zn21": "Cl45 2.27, Cl48 2.27, Cl63 2.29, Cl62 2.31"}, "bonds_that_tie_it_to_the_surface_Å": {"Zn21": [2.27, 2.27, 2.29, 2.31]}, "bader_charges_e": {"Zn21": 1.19}, "gap_eV": {"r²SCAN+rVV10": 3.82, "HSE06-D3(BJ)": 4.74}, "band_edges_from_the_vacuum_eV": {"r²SCAN+rVV10": {"highest_filled": -7.2, "lowest_empty": -3.38}, "HSE06-D3(BJ)": {"highest_filled": -7.83, "lowest_empty": -3.09}}, "dipole_e_Å": 0.49, "positions_Å": "Zn21 11.65 11.70 14.50; Cl45 13.78 12.43 14.23; Cl48 10.77 11.55 12.42; Cl62 10.35 13.33 15.52; Cl63 11.75 9.76 15.71"}, {"state": "the surface with 1 OCH₃ on its Zn atom and 1 Cl fewer", "formula": "Zn₂₄CH₃OCl₄₇", "other_starts_relaxed_by_dft_lie_higher_by_eV": [0.08, 0.1], "bonded_neighbours_Å": {"Zn21": "O72 1.91, Cl47 2.25, Cl62 2.30, Cl61 2.35"}, "bonds_that_tie_it_to_the_surface_Å": {"Zn21": [2.25, 2.3, 2.35]}, "ligands'_bonds_to_metal_atoms_Å": ["OCH₃: O72–Zn15 1.93, O72–Zn21 1.91"], "rise_from_its_starting_place_Å": -0.1, "bader_charges_e": {"Zn21": 1.24, "O72": -1.19, "sum over the ligands": -0.64}, "gap_eV": {"r²SCAN+rVV10": 3.82, "HSE06-D3(BJ)": 4.75}, "dipole_e_Å": 0.59}, {"state": "the surface with 2 OCH₃ on its Zn atom and 2 Cl fewer", "formula": "Zn₂₄C₂H₆O₂Cl₄₆", "other_starts_relaxed_by_dft_lie_higher_by_eV": [0.04, 0.1], "bonded_neighbours_Å": {"Zn21": "O71 1.92, O76 1.94, Cl47 2.25, Cl61 2.41"}, "bonds_that_tie_it_to_the_surface_Å": {"Zn21": [2.25, 2.41]}, "ligands'_bonds_to_metal_atoms_Å": ["OCH₃: O71–Zn15 1.92, O71–Zn21 1.92", "OCH₃: O76–Zn11 1.93, O76–Zn21 1.94"], "rise_from_its_starting_place_Å": -0.16, "bader_charges_e": {"Zn21": 1.29, "O71": -1.19, "O76": -1.19, "sum over the ligands": -1.28}, "gap_eV": {"r²SCAN+rVV10": 3.79, "HSE06-D3(BJ)": 4.72}, "band_edges_from_the_vacuum_eV": {"r²SCAN+rVV10": {"highest_filled": -6.85, "lowest_empty": -3.07}, "HSE06-D3(BJ)": {"highest_filled": -7.48, "lowest_empty": -2.76}}, "dipole_e_Å": 0.84, "positions_Å": "Zn11 12.43 8.17 14.46; Zn15 13.50 14.12 13.20; Zn21 11.66 11.51 14.34; Cl47 10.72 11.53 12.29; Cl61 10.32 13.17 15.46; O71 13.32 12.46 14.14; C72 14.15 12.33 15.30; H73 14.19 11.29 15.61; H74 15.16 12.65 15.07; H75 13.77 12.94 16.13; O76 11.84 9.81 15.27; C77 11.35 9.76 16.62; H78 11.87 8.97 17.17; H79 11.54 10.71 17.12; H80 10.28 9.57 16.63"}, {"state": "CH₃OH", "formula": "CH₄O", "bonded_neighbours_Å": {"H1": "O2 0.96"}, "bader_charges_e": {"H1": 0.56, "O2": -1.11}}, {"state": "HCl", "formula": "HCl", "bonded_neighbours_Å": {"H1": "Cl2 1.28"}, "bader_charges_e": {"H1": 0.29, "Cl2": -0.29}}, {"state": "the surface without its Zn atom and 2 Cl", "formula": "Zn₂₃Cl₄₆", "other_starts_relaxed_by_dft_lie_higher_by_eV": [0.04, 0.05, 0.1, 0.15, 0.31], "bonded_neighbours_Å": {"Cl47": "Zn15 2.44, Zn20 2.44, Zn19 2.46", "Cl44": "Zn15 2.26, Zn16 2.30", "Zn15": "Cl40 2.25, Cl41 2.26, Cl44 2.26, Cl47 2.44", "Zn19": "Cl57 2.24, Cl51 2.25, Cl55 2.25, Cl47 2.46", "Zn16": "Cl39 2.25, Cl60 2.26, Cl44 2.30, Cl59 2.32", "Zn11": "Cl38 2.26, Cl45 2.29, Cl58 2.29, Cl35 2.30", "Cl60": "Zn16 2.26, Zn9 2.28", "Zn9": "Cl33 2.26, Cl60 2.28, Cl42 2.30, Cl56 2.31"}, "gap_eV": {"r²SCAN+rVV10": 3.77, "HSE06-D3(BJ)": 4.7}, "dipole_e_Å": 0.41, "positions_Å": "Zn9 18.07 11.44 13.93; Zn11 4.97 19.63 13.51; Zn15 12.40 14.30 13.36; Zn16 15.79 14.43 14.36; Zn19 8.75 14.84 13.84; Cl44 13.97 13.02 14.37; Cl47 10.38 13.01 13.81; Cl60 17.35 13.09 15.32"}, {"state": "Zn(OCH₃)₂", "formula": "ZnC₂H₆O₂", "bonded_neighbours_Å": {"Zn1": "O7 1.75, O2 1.75"}, "bader_charges_e": {"Zn1": 1.2, "O2": -1.15, "O7": -1.15}, "homo_lumo_gap_eV": {"r²SCAN+rVV10": 4.78, "HSE06-D3(BJ)": 5.8}, "positions_Å": "Zn1 7.87 9.32 7.26; O2 8.37 7.73 7.78; C3 8.06 7.20 9.06; H4 8.47 6.19 9.10; H5 6.98 7.14 9.24; H6 8.52 7.78 9.87; O7 7.32 10.83 6.57; C8 8.05 12.03 6.65; H9 7.46 12.81 6.16; H10 9.02 11.97 6.14; H11 8.23 12.35 7.68"}, {"state": "ZnCl₂", "formula": "ZnCl₂", "bonded_neighbours_Å": {"Zn1": "Cl3 2.05, Cl2 2.05"}, "bader_charges_e": {"Zn1": 1.09, "Cl3": -0.55}}, {"state": "the surface without its Zn atom and 2 Cl, with its other metal atoms free to change sites", "formula": "Zn₂₃Cl₄₆", "other_starts_relaxed_by_dft_lie_higher_by_eV": [0.44, 0.49], "bonded_neighbours_Å": {"Zn15": "Cl60 2.26, Cl59 2.27, Cl39 2.27, Cl40 2.28", "Cl60": "Zn20 2.25, Zn15 2.26", "Cl59": "Zn15 2.27, Zn19 2.27", "Zn20": "Cl60 2.25, Cl47 2.27, Cl49 2.27, Cl46 2.28", "Zn11": "Cl43 2.25, Cl45 2.27, Cl52 2.28, Cl56 2.31", "Cl45": "Zn10 2.27, Zn11 2.27", "Zn14": "Cl48 2.27, Cl38 2.28, Cl61 2.30, Cl58 2.31", "Zn10": "Cl51 2.25, Cl32 2.26, Cl45 2.27, Cl33 2.27"}, "gap_eV": {"r²SCAN+rVV10": 3.81, "HSE06-D3(BJ)": 4.74}, "dipole_e_Å": 0.57}]}, "run_times": ["r²SCAN+rVV10 relaxation in our DFT code, with the learned potential PET-MAD choosing the steps, 17 runs (69 to 80 atoms): 26 to 221 s each on 16 vCPUs (AMD EPYC, Intel Xeon).", "r²SCAN+rVV10 single point in our DFT code, with a search for lower electronic states, 17 runs (69 to 80 atoms): 45 to 312 s each on 16 vCPUs (AMD EPYC, AMD EPYC 9755, Intel Xeon, Intel Xeon 6975P-C).", "search for low forms with the learned potential PET-MAD and D3(BJ), 7 runs (69 to 80 atoms): 464 to 3,080 s each on 16 vCPUs (AMD EPYC, Intel Xeon).", "search for low forms with the learned potential PET-MAD and D3(BJ) (72 atoms): 1,075 s on 32 vCPUs (AMD EPYC).", "rev-vdW-DF2 single point in our DFT code, with a search for lower electronic states, 5 runs (69 to 80 atoms): 39 to 79 s each on 16 vCPUs (AMD EPYC, Intel Xeon).", "RPBE single point in our DFT code, with a search for lower electronic states, 5 runs (69 to 80 atoms): 20 to 68 s each on 16 vCPUs (AMD EPYC, Intel Xeon).", "HSE06-D3(BJ) single point in our DFT code, with a search for lower electronic states (72 atoms): 16 s on one H100.", "ωB97M-V single point in our DFT code, with a search for lower electronic states, 2 runs (69 to 72 atoms): 34 to 36 s each on one H200.", "HSE06-D3(BJ) single point in our DFT code, with a search for lower electronic states, 3 runs (69 to 80 atoms): 200 to 602 s each on 16 vCPUs (AMD EPYC, Intel Xeon Platinum 8488C).", "a run of our DFT code that needed more memory, 2 runs (76 to 80 atoms): 792 to 1,705 s each on 16 vCPUs (Intel Xeon).", "ωB97M-V single point in our DFT code, with a search for lower electronic states, 2 runs (76 to 80 atoms): 43 to 47 s each on one H100.", "search for a molecule's low forms with the learned potential OrbMol-v2, 4 runs (2 to 11 atoms): 9 to 17 s each on 8 vCPUs (AMD EPYC, Intel Xeon).", "r²SCAN+rVV10 relaxation of a molecule in our DFT code, with the learned potential OrbMol-v2 choosing the steps, 4 runs (2 to 11 atoms): 13 to 41 s each on 16 vCPUs (AMD EPYC).", "r²SCAN+rVV10 single point of a molecule in our DFT code, with a search for lower electronic states, 4 runs (2 to 11 atoms): 37 to 84 s each on 8 vCPUs (AMD EPYC).", "rev-vdW-DF2 single point of a molecule in our DFT code, with a search for lower electronic states, 4 runs (2 to 11 atoms): 20 to 53 s each on 8 vCPUs (AMD EPYC).", "RPBE single point of a molecule in our DFT code, with a search for lower electronic states, 4 runs (2 to 11 atoms): 9 to 28 s each on 8 vCPUs (AMD EPYC).", "HSE06-D3(BJ) single point of a molecule in our DFT code, with a search for lower electronic states, 3 runs (2 to 6 atoms): 17 to 24 s each on 8 vCPUs (AMD EPYC).", "ωB97M-V single point of a molecule in our DFT code, with a search for lower electronic states, 3 runs (2 to 6 atoms): 60 to 80 s each on 8 vCPUs (AMD EPYC).", "ωB97M-V single point in our DFT code, with a search for lower electronic states (69 atoms): 724 s on 16 vCPUs (AMD EPYC).", "HSE06-D3(BJ) single point of a molecule in our DFT code, with a search for lower electronic states (11 atoms): 13 s on one H200.", "ωB97M-V single point of a molecule in our DFT code, with a search for lower electronic states (11 atoms): 14 s on one H200.", "HSE06-D3(BJ) single point in our DFT code, with a search for lower electronic states (69 atoms): 14 s on one H200.", "r²SCAN+rVV10 single point of the bulk crystal in our DFT code, with a search for lower electronic states (12 atoms): 8 s on 16 vCPUs (AMD EPYC).", "rev-vdW-DF2 single point of the bulk crystal in our DFT code, with a search for lower electronic states (12 atoms): 7 s on 16 vCPUs (AMD EPYC).", "RPBE single point of the bulk crystal in our DFT code, with a search for lower electronic states (12 atoms): 6 s on 16 vCPUs (AMD EPYC).", "HSE06-D3(BJ) single point of the bulk crystal in our DFT code, with a search for lower electronic states (12 atoms): 15 s on one H200.", "ωB97M-V single point of the bulk crystal in our DFT code, with a search for lower electronic states (12 atoms): 20 s on one H200."]}